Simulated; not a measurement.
{"formula": "LuPd", "space_group": "Pm-3m", "property": "plasma frequency and Fermi velocity", "method": {"name": "r²SCAN", "program": "The DFT code and BoltzTraP2 26.3.1", "known_error": "In our tests on 28 metals, its plasma frequencies missed the measured ones by 13% in the median and were mostly too high, most of all in the magnets Fe and FeSn, at 1.7 and 2.6 times the measured."}, "notes": ["BoltzTraP2 interpolated the bands from 182 irreducible k-points. The sums over the Fermi surface are at 300 K, without spin–orbit coupling. The plasma frequency is Drude's, unscreened. All electrons are taken to have one mean free path λ, which isn't calculated. Correlations that make electrons heavier are left out.", "The remaining notes are on the crystal's structure and ground state.", "A real form can lie above another if it is made at high pressure or temperature. DFT can also misrank two forms, as r²SCAN puts rutile above anatase, and hcp Co above bcc."], "caution": "The crystal's structure or ground state is in some doubt; see the notes after the results.", "values": {"plasma_frequency_eV": 7.1, "rms_fermi_velocity_1e5_m_per_s": 8.57, "resistivity_times_mean_free_path_1e-16_ohm_m2": 8.46}, "structure": {"cell": {"a": 3.416}, "sites": [["Lu", "1a", 0, 0, 0], ["Pd", "1b", 0.5, 0.5, 0.5]], "relaxed_in": "r²SCAN", "starting_structure": "a measured one from the Crystallography Open Database"}, "ground_state": {"method": "r²SCAN", "program": "dft", "energy_above_hull_meV_per_atom": 7, "magnetic_order": "none"}, "notes_on_the_results": {"notes": ["On their own k-mesh, these sums have 0.52 states per eV and atom at the Fermi level.", "The remaining notes are on the crystal's structure and ground state.", "The crystal lies 7 meV per atom above another structure of this formula, one built by analogy with a form of LuPt, in space group Pnma."]}, "run_times": {"this_property": ["r²SCAN single point with band energies, 3 runs (2 atoms, 1,024 k-points): from 5 s (bands at 85 k-points) to 6 s (bands at 320 k-points) on 4 vCPUs (AMD EPYC), summing to 17 s.", "BoltzTraP2, band interpolation and Boltzmann transport, 2 runs (2 atoms, 2 bands): 7 s (85 irreducible k-points) and 7 s (182 irreducible k-points) on 4 vCPUs (AMD EPYC).", "Together these used 2.1 vCPU-minutes."]}}